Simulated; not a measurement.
{"formula": "Sc6RhBi2", "space_group": "P-62m", "property": "relaxed structure and formation energy", "method": {"name": "r²SCAN", "program": "our DFT code", "known_error": "On compounds other than oxides and halides in our tests, it missed measured formation enthalpies by 0.06 eV per atom and volumes by 1.6% on average. Its competing phases and elements may have used any of our builds. Put on one zero, their energies agreed within 0.13 meV per atom in nine of ten, but about one magnetic run in fifty ended in another state."}, "notes": ["A learned potential took the relaxation's first steps, and DFT finished it. No distortion of lower symmetry was looked for, except any that an order of spins or orbitals brings, so the crystal may be unstable against one.", "The values with spin–orbit coupling rest on a further run, with no atom moved and the spins started along c. All the others leave it out. In our tests on four compounds of Pb, formation energies lay 0.12 eV per atom below measured enthalpies on average without the coupling, and 0.03 below with it.", "The hull is built from a list of measured and predicted phases of these elements, in the same method. Most of those were relaxed by a learned potential and then loosely by DFT, which in a few left the potential's cell as it was.", "In our tests the cohesive energies of 22 transition metals missed by 0.4 eV per atom on average, and a compound carries its elements' errors in proportion.", "Without spin–orbit coupling, which lowers free atoms of Tl, Pb, Bi and Po, the cohesive energy is too high.", "The states at the Fermi level are averaged over about 0.1 eV.", "A label such as Sc1 counts that element's sites, in the structure's order.", "The formation energy is relative to hcp Sc (ferromagnetic in r²SCAN, unlike the real metal; the moments lower that metal by about 40 meV per Sc atom), fcc Rh and rhombohedral Bi.", "Our list of phases has no other structure of this formula, so none was compared."], "caution": "Some of these results are doubtful; see the notes after them.", "structure": {"cell": {"a": 7.816, "c": 3.955}, "sites": [["Sc", "3f", 0.39, 0, 0], ["Sc", "3g", 0.7646, 0, 0.5], ["Rh", "1a", 0, 0, 0], ["Bi", "2d", "1/3", "2/3", 0.5]], "relaxed_in": "r²SCAN", "before_relaxation": {"source": "a calculated one from the Open Quantum Materials Database", "space_group": "P-62m", "cell": {"a": 7.842, "c": 3.924}, "sites": [["Sc", "3f", 0.3858, 0, 0], ["Sc", "3g", 0.7632, 0, 0.5], ["Rh", "1a", 0, 0, 0], ["Bi", "2d", "1/3", "2/3", 0.5]]}}, "values": {"formation_energy_eV_per_atom": -0.677, "energy_above_hull_meV_per_atom": 10, "cohesive_energy_eV_per_atom": 4.47, "band_gap_eV": 0.0, "states_at_fermi_level_per_eV_per_atom": 0.58, "unenhanced_sommerfeld_coefficient_mJ_per_K2_per_mol_of_atoms": 1.37, "density_g_per_cm3": 6.27, "volume_Å3_per_atom": 23.25, "magnetic_order": "ferromagnetic", "kind_of_order_is_decided_in_this_method": true, "net_moment_μB_per_formula_unit": 3.26, "formation_energy_with_spin_orbit_eV_per_atom": -0.657, "band_gap_with_spin_orbit_eV": 0.0, "states_at_fermi_level_with_spin_orbit_per_eV_per_atom": 0.6, "dimensions_of_bonding": 3, "is_polar": false, "nearest_neighbours_Å": {"Sc–Rh": 2.7, "Sc–Bi": 3.06}, "neighbours": {"Sc1": "1 Rh at 3.05 Å, 4 Bi at 3.12 Å and 6 Sc (4 at 3.31 and 2 at 3.53 Å)", "Sc2": "2 Rh at 2.70 Å (94° apart), 2 Bi at 3.06 Å and 8 Sc (2 at 3.19, 4 at 3.31 and 2 at 3.53 Å)", "Rh": "9 Sc (6 at 2.70 and 3 at 3.05 Å) [tricapped trigonal prism]", "Bi": "9 Sc (3 at 3.06 and 6 at 3.12 Å)"}, "shortest_distances_of_other_pairs_Å": {"Rh–Rh": 3.96, "Bi–Bi": 3.96}, "lowest_mixture_of_other_formulas": [{"formula": "Sc2Bi", "space_group": "P4/nmm", "share_of_atoms": 0.634, "formation_energy_eV_per_atom": -0.66, "structure_is_by_analogy": true}, {"formula": "Sc50Rh13Bi3", "space_group": "Fm-3", "share_of_atoms": 0.237, "formation_energy_eV_per_atom": -0.549, "structure_is_by_analogy": true}, {"formula": "ScRh", "space_group": "Pm-3m", "share_of_atoms": 0.129, "formation_energy_eV_per_atom": -1.075, "structure_is_from": "the Materials Project"}], "energy_above_that_mixture_meV_per_atom": 10}, "repeats": [{"of": "relaxation and ground state", "report": ["VASP relaxed Sc₆RhBi₂ again in r²SCAN, from our DFT code's structure but with its own starting spins, with VASP's own PAW files and energies of the elements. Our DFT code's values are in brackets.", "It has space group P-62m, with a = 7.821 Å (7.816 Å), c = 3.949 Å (3.955 Å), and no atom shifted by more than 0.003 Å within the cell.", "Formation energy: −0.677 eV per atom (−0.677).", "Volume: 23.24 Å³ per atom (23.25).", "Gap: 0.00 eV (0.00).", "Net moment: 3.33 μB per formula unit (3.26).", "Largest site moment: 0.35 μB (0.35).", "Magnetism: ferromagnetic, with a net moment of 3.33 μB per formula unit (μ₀M = 0.186 T). The moments within atomic spheres, whose radii are about 0.4 of each atom's shortest bond and so grow with it, are Sc1 0.35, Sc2 0.23, Rh 0.16 μB. DFT often gives a metal weak moments that the real one lacks, so these may not be real.", "No state is clearly lower than this one, of those found from 23 collinear starts. On the structure relaxed from parallel spins, rougher runs with fewer k-points give the states these energies in meV per Sc, by the share of Sc1–Sc2 pairs that are opposed: parallel, 0; parallel (0.3 μB on only half of the Sc and 0.1 μB on Rh), +9.3; parallel (0.2 μB on only half of the Sc and 0.1 μB on Rh), +9.3; all at 3.53 Å (0.2 μB on only 2/3 of the Sc and 0.1 μB on Rh), +9.5. The list leaves out the state without moments, which lies at +22."], "run_times": {"this_calculation": ["The learned potential PET-OMat, finite-difference Hessian to precondition DFT's relaxation, 3 runs (9 atoms): 7 to 12 s each on 4 vCPUs (AMD EPYC), summing to 29 s."]}}], "notes_on_the_results": {"notes": ["The relaxed crystal is itself among the listed phases, one from OQMD.", "DFT often gives a metal weak moments that the real one lacks, so this one's may not be real."]}, "run_times": {"relaxation_and_ground_state": ["The learned potential PET-MAD, first guess at the structure, which DFT may not use (9 atoms): 14 s on 4 vCPUs (AMD EPYC).", "Our DFT code, r²SCAN single point, 9 runs (9 atoms): from 10 s (225 k-points, light settings) to 54 s (225 k-points, spin-polarised, light settings) on 4 vCPUs (AMD EPYC), summing to 4.4 min.", "Our DFT code, r²SCAN single point (9 atoms, 637 k-points, spin-polarised): 23 s on 16 vCPUs (AMD EPYC).", "Our DFT code, r²SCAN relaxation (9 atoms, 250 k-points, spin-polarised, 5 steps): 23 s on 16 vCPUs (AMD EPYC).", "Our DFT code, r²SCAN relaxation (9 atoms, 250 k-points, 5 steps): 26 s on 4 vCPUs (AMD EPYC).", "Our DFT code, r²SCAN single point with band energies (9 atoms, 637 k-points, bands at 128 k-points, spin-polarised): 28 s on 16 vCPUs (AMD EPYC).", "Our DFT code, r²SCAN single point with density of states (9 atoms, 128 k-points, 1,024-point k-mesh for the density of states, spin-polarised): 22 s on 16 vCPUs (AMD EPYC).", "Our DFT code, r²SCAN+SOC single point with density of states (9 atoms, 128 k-points, 1,024-point k-mesh for the density of states): 53 s on 16 vCPUs (AMD EPYC).", "Together these used 60 vCPU-minutes."]}}